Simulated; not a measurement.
{"formula": "MnNi6Ga5", "space_group": "Cmmm", "property": "magnetic ground state among collinear orders", "method": {"name": "r²SCAN", "program": "dft", "known_error": "On metals of V to Ni other than oxides and halides in our tests, it told rightly whether a magnet has a net moment or is an antiferromagnet in 82 of 96, made strong magnets' net moments 14% too large on average, and gave moments to 13 of 22 that have no magnetic order. Its competing phases and elements may have used any of our builds. Put on one zero, their energies agreed within 0.13 meV per atom in nine of ten, but about one magnetic run in fifty ended in another state."}, "notes": ["The moments are spins alone, and a site's is that within a sphere whose radius is about 0.4 of its atom's shortest bond.", "A label such as Ni1 counts that element's sites, in the structure's order.", "Plain r²SCAN's moments in the antiferromagnetic metals that we tested were about right where the measured ones are large, but 1 to 2 μB too high where those are about 2 μB or less. Plain r²SCAN also gives moments, small or large, to many metals that have no magnetic order."], "caution": "Some of these results are doubtful; see the notes after them.", "structure": {"cell": {"a": 4.082, "b": 12.285, "c": 5.73}, "sites": [["Mn", "2a", 0, 0, 0], ["Ni", "4l", 0, 0.5, 0.2608], ["Ni", "8n", 0, 0.1714, 0.2497], ["Ga", "2d", 0, 0, 0.5], ["Ga", "4i", 0, 0.3398, 0], ["Ga", "4j", 0, 0.3338, 0.5]], "relaxed_in": "r²SCAN", "starting_structure": "a calculated one from the Alexandria database"}, "values": {"magnetic_order": "antiferromagnetic", "kind_of_order_is_decided_in_this_method": true, "net_moment_μB_per_formula_unit": 0.0, "site_moments_μB": {"Mn": [3.75, -3.75], "Ni1": [0.27, -0.27], "Ni2": [0.15, -0.15]}, "list_of_orders": [{"order": "the ground state's order (spins opposed in none of the Mn–Mn pairs at 4.07 Å, all at 5.78 Å and all at 6.45 Å)", "energy_meV_per_magnetic_atom": -26}, {"order": "parallel spins", "energy_meV_per_magnetic_atom": 0}, {"order": "spins opposed in none of the Mn–Mn pairs at 4.07 Å, none at 5.78 Å and all at 6.45 Å", "energy_meV_per_magnetic_atom": 6.7}, {"order": "spins opposed in none of the Mn–Mn pairs at 4.07 Å, all at 5.78 Å and none at 6.45 Å", "energy_meV_per_magnetic_atom": 15.8}, {"order": "spins opposed in all of the Mn–Mn pairs at 4.07 Å, all at 5.78 Å and half at 6.45 Å", "energy_meV_per_magnetic_atom": 17.0}]}, "ground_state": {"method": "r²SCAN", "program": "dft", "energy_above_hull_meV_per_atom": 31}, "notes_on_the_results": {"notes": ["By their coarse meshes of k-points, the list's energies can be several meV off.", "Spins are parallel out to 4.08 Å, and opposed in all of the Mn–Mn pairs at 5.73 Å and in all at 6.47 Å.", "This is the lowest state found from six collinear starts. The list's distances and energies, per Mn, are from rougher runs with fewer k-points, on the structure relaxed from parallel spins. With the two compared states relaxed and with the full k-points, this state lies 17.0 meV per Mn below parallel spins. The list leaves out further states, from +22 up."]}}